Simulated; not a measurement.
{"fragment": "SiCl4", "formula": "SiCl4", "covered_by": "Me-amd*, 4 in the cell, or 2.7 a nm²", "abbreviations": {"Me-amd": "N,N'-dimethylacetamidinate, C4H9N2"}, "face": "CoSi₂(111)", "about": "Part of a network of reactions for the thermal atomic layer deposition of CoSi2 on itself. The slab was cut from the crystal at rev-vdW-DF2's lattice (a = 5.349 Å), and is 10.7 Å thick, with its lowest 50% of atoms held and Si outermost. In rev-vdW-DF2 it had the lowest surface energy of 18 endings of 9 low-index faces that aren't polar, each in its smallest cell, at chemical potentials midway between those of the film's equilibria with its two neighbouring solids. In rev-vdW-DF2's tests of this slab with Cl, CO and an adatom, a finer k-mesh than the energies' moved an energy of adsorption by up to 0.02 eV (1.6%), a wider cell (where the site was the same) by 0.01 eV (1.2%), and more held layers by 0.09 eV (7.5%), where the percentages are of those energies' mean size.", "method": "Plane-wave PAW DFT in our DFT code. rev-vdW-DF2 made the structures and vibrations, from starts that learned potentials proposed, and r²SCAN+rVV10, optB88-vdW and RPBE are single points on those structures. optB88-vdW is close kin to rev-vdW-DF2, so their agreement shows little. RPBE has no dispersion, so it binds large fragments too weakly, to the slab and to each other. A star marks what is adsorbed. Energies are electronic, with no zero-point energy unless they say so. PET-MAD ran with D3 dispersion. The slab is Co48Si96, with its lowest 72 atoms held, in a cell of 1.49 nm² by 32.5 Å, with a dipole correction. Its k-mesh is 2×2 shifted for structures and 3×3 shifted for energies, which are extrapolated from a Gaussian smearing of 0.2 eV. Each energy had a search for lower electronic states. rev-vdW-DF2's also tested for a magnet, and the other methods have spin only where it found one. In a bond or a structure the slab's atoms are marked (s) and the layer's (l), and z is from the slab's highest atom under the layer alone. Atoms count as bonded within 1.22 times the sum of their covalent radii plus 0.1 Å, and hollows of different stacking aren't told apart. Wavenumbers are with the slab held still, so by the reduced mass the stretch of a bond to one of its atoms is too low, by up to about half where that atom is much the lighter. The layer is held still too, so the stretch of a heavy atom's bond to one of its light atoms can be several times too low. The layer's copies are spectators, and whatever the equation names is added to them. Every structure has that same count, which stay whole on the slab but are arranged anew, and its energy is taken against the layer alone, as its own search arranged it, which needn't be the lowest way. What is added can squeeze the spectators into the rest of a small cell, which can cost more than on a wide face at this coverage. Only a metal atom that is added, bare or in a complex, may bond to spectators, and not if one of its ligands is their like. Any other bond to one counts as another species, and so as another step. Whether such a layer would form, or last at a process's temperature, isn't tested here.", "the_layer_alone_in_rev-vdW-DF2": {"copies_by_their_bonds": {"N to 1 Co; N to 1 Si": 3, "N to 1 Co and 1 Si; N to 1 Si": 1}}, "known_errors": ["Against 9 binding energies of H, O and small molecules on Ru, Rh and Ir, derived from measurements, the mean absolute error was 0.33 eV (29% of the mean size) in rev-vdW-DF2, 0.49 (43%) in r²SCAN+rVV10, 0.33 (29%) in optB88-vdW and 0.29 (25%) in RPBE. In rev-vdW-DF2, all of them were too strong. RPBE's error is mostly that of NH₃ and two alkanes, which it binds too weakly or not at all. In rev-vdW-DF2, 7 differences between them of over 0.2 eV (0.61 on average) were 25% off, and 100% had the right sign. So rev-vdW-DF2 missed our pass mark (0.2 eV and 25%, with differences under 50% off and 85% right in sign). Trends between faces are barely tested. No measured case had a halogen, a precursor or a large ligand, or was on Mo or a compound.", "That check is of clean faces. Among spectators only two values were checked, water's binding among O on Ru and CO's barrier to burning among O on Rh (with 0.44 of a layer, against the measured 0.5), and the mean absolute error was 0.18 eV (20% of the mean size) in rev-vdW-DF2, 0.33 (37%) in r²SCAN+rVV10, 0.18 (21%) in optB88-vdW and 0.27 (30%) in RPBE. These are too few for a pass.", "A lower arrangement may exist. A fragment that is no step's reactant has seldom had such a start.", "Of 161 random states and tops on covered faces, a search twice as long from another seed found one lower by over 0.1 eV for 29 (18%), by 1.12 eV at most, and only a higher one for 25. It found one for 1 of the 2 that had none.", "In 14 random cases with no spin in the narrower cells, VASP's r²SCAN+rVV10 gave the saddles' heights over their two ends within 0.008 eV of this program's on average (1.0% of their mean size), and 0.04 eV at worst."], "search": "The learned potential PET-MAD relaxed 56 starts, and then 48 changes to the lowest. The starts brought the free molecule down onto the layer or into a hole in it, or took its poses from the clean face, so a lower form may lie behind a barrier. Another learned potential relaxed the lowest again. DFT relaxed 4 of the proposed structures.", "reaction": "SiCl4(g) → SiCl4*", "its_energy_eV": {"covered": {"rev-vdW-DF2": -0.77, "r²SCAN+rVV10": -0.6, "optB88-vdW": -1.09, "RPBE": -0.16, "range": "0.93 eV, 142% of their mean size (0.49 eV without RPBE)", "signs": "agree"}, "clean": {"rev-vdW-DF2": -0.4, "r²SCAN+rVV10": -0.42, "optB88-vdW": -0.51, "RPBE": 0.22}}, "rise_from_the_clean_face_eV": {"rev-vdW-DF2": -0.37, "r²SCAN+rVV10": -0.18, "optB88-vdW": -0.58, "RPBE": -0.38, "range": "0.40 eV, 106% of their mean size (0.40 eV without RPBE)", "signs": "agree"}, "in_rev-vdW-DF2": {"bonded": "it lies clear of the slab", "bonded_on_the_clean_face": "no bond to the slab", "bonds_to_the_slab_Å": "none, and the nearest contact is 3.65 Å", "own_bonds_Å": {"Cl1–Si2": 2.05, "Si2–Cl3": 2.05, "Si2–Cl4": 2.03, "Si2–Cl5": 2.06}, "bader_charge_e": -0.09, "bader_charges_e": {"Cl1": -0.73, "Si2": 2.81, "Cl3": -0.73, "Cl4": -0.72, "Cl5": -0.73}, "work_function_eV": {"the_layer_alone": 2.35, "with_it": 2.72}, "wavenumbers_cm-1": "16 19 32 37 47 56 139 142 198 201 202 349 556 564 585", "to_the_nearest_spectators_Å": ["Cl4–H(l) 2.91", "Cl3–H(l) 2.94", "Cl5–H(l) 2.99"], "structure_Å": "Cl1 0.00 0.00 6.07; Si2 -0.78 -1.61 5.06; Cl3 0.43 -3.23 5.38; Cl4 -0.93 -1.19 3.08; Cl5 -2.62 -2.05 5.86; H(l) -2.15 -3.53 1.82; H(l) 2.22 -2.54 3.15; H(l) -3.80 0.22 4.31"}, "notes": ["Some of the clean face's values are from a cell of another width."], "run_times": ["a search for a fragment's layers with the learned potential PET-MAD (249 atoms): 7,604 s on 16 vCPUs (AMD EPYC).", "anneals by molecular dynamics, and relaxations with a learned potential, and not DFT (204 atoms): 134 s on one shared H100.", "relaxations with a learned potential, and not DFT, 2 runs (204 to 209 atoms): 2 s each on one shared H100.", "rev-vdW-DF2 relaxation of a slab in our DFT code, 8 runs (204 to 209 atoms): 276 to 1,058 s each on 16 vCPUs (AMD EPYC, Intel Xeon).", "rev-vdW-DF2 single point on a slab in our DFT code, with a search for lower electronic states, 3 runs (204 to 209 atoms): 366 to 492 s each on 32 vCPUs (AMD EPYC, Intel Xeon).", "a search for a fragment's poses with the learned potential PET-MAD (149 atoms): 877 s on 16 vCPUs (Intel Xeon).", "a search for a fragment's poses among spectators with the learned potential PET-MAD (209 atoms): 1,358 s on 16 vCPUs (Intel Xeon).", "r²SCAN+rVV10 single point on a slab in our DFT code, with a search for lower electronic states, 2 runs (204 to 209 atoms): 314 to 691 s each on 32 vCPUs (Intel Xeon).", "optB88-vdW single point on a slab in our DFT code, with a search for lower electronic states, 2 runs (204 to 209 atoms): 86 to 161 s each on 32 vCPUs (AMD EPYC, Intel Xeon).", "RPBE single point on a slab in our DFT code, with a search for lower electronic states, 2 runs (204 to 209 atoms): 57 to 120 s each on 32 vCPUs (AMD EPYC, Intel Xeon).", "rev-vdW-DF2 single point on a slab in our DFT code, with a search for lower electronic states (204 atoms): 53 s on 16 vCPUs (AMD EPYC).", "rev-vdW-DF2 force constants of an adsorbate by finite differences in our DFT code (209 atoms): 3,700 s on 16 vCPUs (Intel Xeon)."]}